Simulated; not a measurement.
{"formula": "SrNpHfO6", "space_group": "P-31c", "property": "Mössbauer parameters", "of": {"nucleus": "237Np"}, "method": {"name": "r²SCAN", "program": "dft", "known_error": "In our tests its isomer shifts missed 6 measured ones by 6 mm/s on average, of a range of 92."}, "notes": ["The parameters are for atoms at rest. They are calculated with harder PAW data than usual. Velocities are for the γ ray of 59.54 keV. They are calculated without the U, on the structure and in the magnetic order that r²SCAN+U gave. The coupling is eQVzz, for the ground level's tabulated quadrupole moment Q of +3886 mb (Stone, IAEA, INDC(NDS)-0833, 2021).", "The isomer shift is against NpAl₂, from the density at the nucleus by a straight line that is fitted to the measured shifts of 6 sites. So few sites, of which only one is in a metal, make the known error itself unsure. The one of Np(VI) was missed by 16 mm/s when it was left out of the fit. We haven't compared this nucleus's calculated couplings with measured ones.", "Spin–orbit coupling is left out, which can move the gradients at and beside Np and Hf. In our tests it moved some heavy elements' by next to nothing, and Bi's in Bi₂Se₃ by over half.", "The gradients are those of the magnetic state, whose order, uneven filling of the orbitals or slight distortion can give a site a gradient or an asymmetry that the structure's symmetry forbids.", "The line was fitted to shifts from −57 to +35 mm/s, so one outside that range may be further off.", "The remaining notes are on the crystal's structure and ground state.", "The ground state's moments on neptunium are the spins alone, without the orbital moments that spin–orbit coupling brings. The real moments on neptunium, and their order, may be quite different, or they may vanish.", "With spin–orbit coupling a gap in r²SCAN+U is usually too narrow, so it needn't be nearer the real one than the gap without.", "r²SCAN+U can choose the wrong magnetic order, or give one to a crystal that really has none."], "caution": "The crystal's structure or ground state is in some doubt; see the notes after the results.", "values": {"sites": {"Np": {"isomer_shift_mm_per_s": -60, "quadrupole_coupling_mm_per_s": null}}}, "structure": {"cell": {"a": 5.601, "c": 10.348}, "sites": [["Sr", "2b", 0, 0, 0], ["Np", "2c", "1/3", "2/3", 0.25], ["Hf", "2d", "2/3", "1/3", 0.25], ["O", "12i", 0.0026, 0.3724, 0.1449]], "relaxed_in": "r²SCAN+U (U = 1 eV on Np)", "starting_structure": "a calculated one from the Alexandria database"}, "ground_state": {"method": "r²SCAN+U", "program": "dft", "energy_above_hull_meV_per_atom": 85, "magnetic_order": "ferromagnetic", "kind_of_order_is_decided_in_this_method": false}, "notes_on_the_results": {"notes": ["At Np the calculation gives a quadrupole coupling eQVzz of +68.76 mm/s, from Vzz = +35.1 along c and η = 0, with Vzz in 10²¹ V/m².", "No quadrupole coupling is given as a value, since the f shell may be partly filled, and this calculation can't be relied on for which of its orbitals are filled.", "No hyperfine field is given, since at Np it usually comes mostly from the 5f electrons' orbital moment, which needs spin–orbit coupling.", "The remaining notes are on the crystal's structure and ground state.", "The magnetic order is undecided, since the lowest states are too close to rank with confidence.", "The gap depends on the order: in r²SCAN+U and on the same k-points, another state, with opposed spins and no net moment, has a gap that is 0.10 eV wider.", "The electrons with a U may settle in several states, and this is the lowest that a search found in this cell."]}, "run_times": {"this_property": ["r²SCAN single point (18 atoms, 48 k-points, spin-polarised): 48 s on 4 vCPUs (Intel Xeon).", "r²SCAN single point (18 atoms, 196 k-points, spin-polarised): 29 s on 16 vCPUs (Intel Xeon).", "r²SCAN single point with electric field gradients (18 atoms, 196 k-points, spin-polarised, 800 eV cutoff): 62 s on 16 vCPUs (Intel Xeon).", "Together these used 27 vCPU-minutes."]}}